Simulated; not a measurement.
{"material": "amorphous Sn₇₅Zn₁₅In₁₀ oxide", "family": "amorphous oxide semiconductors", "design": {"base": "Sn", "second": "Zn", "second_percent": 15, "third": "In", "third_percent": 10, "fourth": null, "fourth_percent": 0}, "nominal_atomic_percent": {"In": 3.57, "O": 64.29, "Sn": 26.79, "Zn": 5.36}, "method": "One cell of this glass, which learned potentials quenched from the melt and DFT then relaxed. One cell's values scatter about the glass's. Springs kept the hot anions from pairing. So fast a quench leaves more disorder than a real glass has, and the composition may really crystallise or unmix. VASP then calculated the cells in r²SCAN+rVV10 at one k-point, without spin. A cell counts as relaxed if no force is over 0.15 eV/Å. A learned potential proposes how the ions follow a strain or a field, and directions in which it slides are pinned. That can leave one cell's modulus a fifth too high. The moduli are Voigt's averages, an upper bound. Neighbours are counted within 1.32 times the cation's usual distance to its three nearest anions, and their means are over the cations. The mean bond length averages each kind of bond's median. The formation energy is from the elements' crystals and molecules, whose runs had their own cutoff and k-meshes, with no correction. The electrons' responses are plain r²SCAN's. ε∞ is from our DFT code, by perturbation theory on a 3×3×3 mesh, with the cells as VASP had relaxed them. The ions' part of κ is VASP's, with Born charges from a finite field at one k-point. The spectrum is VASP's, of independent electrons on a 3×3×3 mesh, with the empty bands raised by HSE06's shift. Tauc's line is fitted where α is 30,000 to 200,000 per cm, and no gap is given where it ends well below the cells' lowest transitions. The index is at 633 nm, from our DFT code's ε∞, with that spectrum's dispersion.", "check_against_measurements": {"summary": "Against measurements on dense films and bulk glasses of oxides and oxynitrides, this method's mean error, and its root-mean-square error in a change, were: density 1% low and 5% (45 cases); Young's modulus 18% low and 21% (29 cases); index 1% high and 3% (34 cases); dielectric constant κ 3% low and 37% (76 cases); Tauc gap 13% low and 23% (31 cases, and 1 with no value). Over amorphous materials of all sorts, they were 1% high and 2% for 50 bond lengths, and 1% high and 13% for 53 coordination numbers. No formation energy or thermal conductivity was compared. Those cases had ε∞ from VASP's finite field at one k-point, so the index and κ with our DFT code's ε∞ haven't been compared with measurements.", "properties": {"density": {"bar": "met", "least_change_taken_as_resolved": "12%"}, "Young's modulus": {"bar": "missed, with an error in a change of 21% (23% among films), against a bar of 11% and 64% for predicting no change", "least_change_taken_as_resolved": "26%"}, "refractive index": {"bar": "missed, with an error in a change of 4.1% among films, against a bar of 3.5% and 19% for predicting no change", "least_change_taken_as_resolved": "7%"}, "dielectric constant κ": {"bar": "missed, with an error in a change of 37% (45% among films), against a bar of 15% and 90% for predicting no change", "least_change_taken_as_resolved": "57%"}, "mean bond length": {"bar": "missed, with an error in a change of 2.7% among films, against a bar of 2% and 22% for predicting no change", "least_change_taken_as_resolved": "4%"}, "mean coordination number": {"bar": "missed, with an error in a change of 13% (15% among films), against a bar of 10% and 69% for predicting no change", "least_change_taken_as_resolved": "17%"}}}, "atoms_in_the_cell": {"In": 4, "O": 66, "Sn": 27, "Zn": 6}, "density_g_per_cm3": 6.781, "youngs_modulus_gpa": 141.985, "mean_coordination": 5.757, "mean_bond_length_angstrom": 2.076, "formation_energy_ev_per_atom": -1.738, "static_dielectric_constant": 16.031, "refractive_index": 2.201, "bulk_modulus_gpa": 128.028, "shear_modulus_gpa": 53.98, "electronic_dielectric_constant": 4.541, "hse06_gap_between_levels_at_gamma_ev": 1.997, "failures": [], "structure_from_the_learned_potential": {"cubic_cell_side_angstrom": 10.763, "positions_angstrom": {"In": [[2.273, 0.218, 1.863], [7.676, 5.836, 6.798], [7.242, 1.86, 1.64], [9.447, 10.592, 7.452]], "O": [[9.778, 8.311, 5.364], [0.509, 10.338, 2.842], [8.698, 1.648, 8.148], [6.161, 8.155, 2.809], [6.647, 10.453, 4.022], [2.62, 4.086, 1.093], [0.286, 2.575, 5.723], [3.675, 2.42, 5.424], [2.179, 8.382, 5.8], [8.362, 5.535, 0.578], [5.012, 4.135, 0.272], [5.971, 2.432, 7.07], [4.989, 9.507, 0.408], [8.92, 0.946, 2.7], [3.005, 7.185, 8.545], [3.158, 1.672, 8.125], [10.422, 3.657, 0.209], [10.092, 0.036, 5.364], [8.693, 6.739, 8.334], [8.98, 6.034, 3.105], [10.264, 8.511, 0.7], [3.812, 4.17, 3.297], [10.59, 3.141, 3.036], [7.9, 3.504, 2.65], [2.98, 9.839, 8.871], [0.874, 7.695, 3.576], [5.082, 1.765, 9.798], [1.842, 3.844, 9.368], [7.69, 10.133, 6.345], [3.804, 10.335, 3.212], [7.313, 7.157, 5.118], [5.951, 6.428, 7.868], [8.057, 2.346, 10.557], [6.524, 0.225, 8.683], [5.191, 8.815, 8.718], [9.249, 4.956, 5.648], [6.015, 2.257, 4.224], [1.141, 5.117, 4.486], [7.394, 10.458, 1.012], [4.953, 8.289, 5.456], [3.884, 5.954, 5.927], [0.287, 9.086, 8.528], [2.389, 1.244, 0.018], [2.21, 3.836, 6.822], [4.854, 0.037, 6.368], [5.239, 1.302, 1.87], [8.235, 2.186, 5.372], [3.734, 6.777, 3.191], [0.476, 6.387, 6.543], [0.504, 1.072, 8.263], [2.306, 1.979, 3.008], [6.114, 4.851, 5.489], [0.113, 6.394, 9.713], [4.415, 4.224, 8.484], [10.438, 0.518, 0.032], [8.607, 9.605, 9.134], [6.141, 5.668, 2.575], [7.287, 4.324, 8.795], [7.659, 7.875, 0.016], [0.53, 5.454, 1.846], [2.074, 9.301, 0.506], [5.055, 6.749, 0.032], [2.025, 0.149, 5.428], [10.094, 3.917, 8.352], [8.707, 8.699, 2.83], [2.561, 6.713, 0.595]], "Sn": [[1.697, 3.948, 2.938], [3.611, 8.231, 10.251], [4.371, 4.001, 6.497], [7.625, 7.023, 1.856], [5.61, 10.028, 2.296], [10.258, 6.47, 4.612], [0.719, 9.452, 4.728], [5.46, 6.63, 4.299], [9.524, 10.15, 1.613], [6.907, 2.271, 8.875], [4.544, 0.238, 8.334], [10.002, 2.248, 9.58], [4.241, 2.183, 3.465], [6.561, 0.987, 5.704], [0.293, 4.414, 6.691], [4.237, 5.498, 1.634], [9.453, 4.426, 1.857], [1.989, 1.806, 6.522], [4.454, 7.536, 7.213], [5.722, 5.329, 9.537], [9.83, 1.752, 4.314], [9.602, 7.957, 9.625], [3.448, 2.891, 9.96], [1.309, 10.575, 9.691], [1.252, 5.136, 10.697], [7.928, 9.012, 4.686], [6.771, 9.486, 9.995]], "Zn": [[1.082, 7.703, 1.619], [7.339, 3.74, 4.47], [9.063, 5.154, 9.481], [1.346, 7.722, 7.584], [2.421, 6.675, 4.7], [3.685, 9.809, 5.151]]}}, "structure_relaxed_by_dft": {"cubic_cell_side_angstrom": 10.778, "positions_angstrom": {"In": [[2.279, 0.223, 1.87], [7.68, 5.84, 6.807], [7.242, 1.856, 1.64], [9.465, 10.609, 7.458]], "O": [[9.792, 8.329, 5.362], [0.512, 10.35, 2.842], [8.717, 1.65, 8.159], [6.162, 8.16, 2.802], [6.639, 10.456, 4.029], [2.623, 4.098, 1.11], [0.294, 2.582, 5.714], [3.68, 2.431, 5.431], [2.175, 8.394, 5.809], [8.352, 5.535, 0.572], [5.023, 4.137, 0.292], [5.978, 2.432, 7.081], [4.991, 9.514, 0.408], [8.922, 0.937, 2.713], [3.005, 7.199, 8.567], [3.179, 1.678, 8.126], [10.437, 3.665, 0.206], [10.117, 0.039, 5.369], [8.708, 6.75, 8.338], [8.994, 6.04, 3.102], [10.273, 8.525, 0.694], [3.816, 4.193, 3.308], [10.601, 3.141, 3.032], [7.919, 3.494, 2.653], [2.992, 9.862, 8.889], [0.874, 7.711, 3.575], [5.095, 1.764, 9.821], [1.859, 3.858, 9.387], [7.712, 10.16, 6.345], [3.788, 10.294, 3.207], [7.327, 7.173, 5.125], [5.959, 6.424, 7.893], [8.07, 2.34, 10.573], [6.536, 0.225, 8.695], [5.204, 8.822, 8.728], [9.254, 4.962, 5.65], [6.032, 2.266, 4.219], [1.141, 5.126, 4.493], [7.397, 10.47, 1.01], [4.963, 8.288, 5.475], [3.879, 5.956, 5.954], [0.293, 9.104, 8.546], [2.39, 1.253, 0.02], [2.21, 3.843, 6.837], [4.866, 0.036, 6.371], [5.228, 1.299, 1.888], [8.246, 2.191, 5.376], [3.745, 6.792, 3.2], [0.467, 6.396, 6.549], [0.517, 1.082, 8.275], [2.314, 1.986, 3.02], [6.12, 4.864, 5.496], [0.114, 6.408, 9.735], [4.435, 4.232, 8.51], [10.448, 0.518, 0.027], [8.611, 9.609, 9.129], [6.15, 5.673, 2.581], [7.305, 4.321, 8.806], [7.668, 7.881, 0.015], [0.522, 5.46, 1.847], [2.075, 9.32, 0.504], [5.057, 6.757, 0.04], [2.03, 0.153, 5.431], [10.12, 3.921, 8.358], [8.717, 8.714, 2.833], [2.563, 6.728, 0.599]], "Sn": [[1.69, 3.954, 2.945], [3.612, 8.246, 10.269], [4.373, 4.009, 6.518], [7.632, 7.032, 1.859], [5.601, 10.033, 2.301], [10.268, 6.484, 4.615], [0.727, 9.466, 4.728], [5.473, 6.639, 4.306], [9.536, 10.165, 1.616], [6.919, 2.269, 8.888], [4.557, 0.237, 8.336], [10.017, 2.253, 9.591], [4.249, 2.216, 3.476], [6.571, 0.993, 5.703], [0.294, 4.42, 6.686], [4.242, 5.513, 1.642], [9.458, 4.431, 1.85], [1.991, 1.812, 6.531], [4.461, 7.531, 7.234], [5.751, 5.329, 9.575], [9.841, 1.755, 4.318], [9.615, 7.968, 9.635], [3.459, 2.889, 9.968], [1.315, 10.592, 9.706], [1.256, 5.146, 10.716], [7.939, 9.028, 4.693], [6.78, 9.498, 10.008]], "Zn": [[1.085, 7.726, 1.617], [7.357, 3.762, 4.471], [9.083, 5.163, 9.487], [1.342, 7.725, 7.6], [2.43, 6.692, 4.703], [3.694, 9.817, 5.158]]}}, "run_times": ["r²SCAN response to a field in our DFT code, 4 runs (98 to 103 atoms): 29 to 31 s each on one H100."]}